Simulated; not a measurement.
{"formula": "Co2Se", "space_group": "Cmcm", "property": "electric field gradients and quadrupole couplings", "method": {"name": "r²SCAN+rVV10", "program": "dft", "known_error": "In our tests on 74 crystals, none a known magnet or with a U, 83 quadrupole couplings lay typically 10% from the measured ones, but small ones can be far off, and in four salts with nearly degenerate d orbitals Fe's Mössbauer splittings were mostly 1.6 to 3 times too large."}, "notes": ["The gradients are for atoms at rest. Vzz is the tensor's principal value of largest size. A coupling is the size of eQVzz/h, for the isotope's tabulated quadrupole moment Q (Stone, IAEA, INDC(NDS)-0833, 2021). A site's number counts its element's sites in the structure's order.", "The gradients are those of the magnetic state, whose order, uneven filling of the orbitals or slight distortion can give a site a gradient or an asymmetry that the structure's symmetry forbids. Where it makes a site's atoms differ, the largest is given. An NQR line leaves out the hyperfine field of that order, which would split it.", "The remaining notes are on the crystal's structure and ground state.", "r²SCAN+rVV10 can give a metal moments that are too large, or that the real one lacks, and can choose the wrong order.", "r²SCAN puts the magnetic metals Cr, Fe and Co too low in energy beside many of their compounds, so this crystal's energy above the hull may be too high."], "caution": "Some of these results are doubtful; see the notes after them.", "structure": {"cell": {"a": 3.574, "b": 14.639, "c": 3.586}, "sites": [["Co", "4c", 0, 0.051, 0.25], ["Co", "4c", 0, 0.4429, 0.25], ["Se", "4c", 0, 0.6612, 0.25]], "relaxed_in": "r²SCAN+rVV10", "starting_structure": "a calculated one from the Alexandria database"}, "values": {"sites": {"Co1": {"Vzz_1e21_V_per_m2": 2.03, "asymmetry": 0.69, "Vzz_axis": "along b", "isotope": "59Co", "quadrupole_coupling_size_MHz": 20.6, "highest_NQR_line_MHz": 4.19}, "Co2": {"Vzz_1e21_V_per_m2": 2.17, "asymmetry": 0.24, "Vzz_axis": "along a", "isotope": "59Co", "quadrupole_coupling_size_MHz": 22.1, "highest_NQR_line_MHz": 4.7}, "Se": {"Vzz_1e21_V_per_m2": 2.1, "asymmetry": 0.13}}}, "ground_state": {"method": "r²SCAN+rVV10", "program": "dft", "energy_above_hull_meV_per_atom": 134, "magnetic_order": "ferromagnetic", "kind_of_order_is_decided_in_this_method": false}, "notes_on_the_results": {"notes": ["By Löwdin's projections, Co1's d orbitals hold 7.73 electrons, and dxy + dx²−y² − (dxz + dyz)/2 − dz² is +0.06, with z along the axis of Vzz; Co2's d orbitals hold 7.83 electrons, and dxy + dx²−y² − (dxz + dyz)/2 − dz² is 0.00, with z along the axis of Vzz. These counts move charge from anions to cations, so they compare only between sites with like neighbours, and to about 0.03 electron. A positive imbalance makes Vzz more positive, but uneven p orbitals, which aren't counted, often outweigh it.", "At Se, a coarser mesh of k-points may change the gradient by up to a quarter, or by 0.04 × 10²¹ V/m² where it is small.", "The remaining notes are on the crystal's structure and ground state.", "The magnetic order is undecided, since the lowest states are too close to rank with confidence."]}, "run_times": {"this_property": ["r²SCAN+rVV10 single point with electric field gradients, 2 runs (6 atoms, spin-polarised): 85 s (1,944 k-points) and 3.6 min (4,320 k-points) on 16 vCPUs (Intel Xeon).", "r²SCAN+rVV10 single point (6 atoms, 1,188 k-points, spin-polarised): 77 s on 16 vCPUs (Intel Xeon).", "Together these used 1.7 vCPU-hours."]}}